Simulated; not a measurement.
{"formula": "HfMoAl", "space_group": "Pnma", "property": "electric field gradients and quadrupole couplings", "method": {"name": "r²SCAN", "program": "dft", "known_error": "In our tests on 74 crystals, 83 quadrupole couplings of various elements lay typically 10% from the measured ones, and within 25% four times in five, though small ones can be far off."}, "notes": ["The gradients are for atoms at rest. Vzz is the tensor's principal value of largest size. A coupling is the size of eQVzz/h, for the isotope's tabulated quadrupole moment Q (Stone, IAEA, INDC(NDS)-0833, 2021).", "Spin–orbit coupling is left out, which can move the gradients at and beside Hf. In our tests it moved some heavy elements' by next to nothing, and Bi's in Bi₂Se₃ by over half."], "caution": "Some of these results are doubtful; see the notes after them.", "structure": {"cell": {"a": 7.282, "b": 3.397, "c": 8.563}, "sites": [["Hf", "4c", 0.0575, 0.25, 0.1652], ["Mo", "4c", 0.1169, 0.25, 0.5646], ["Al", "4c", 0.2472, 0.25, 0.8643]], "relaxed_in": "r²SCAN", "starting_structure": "a calculated one from the Open Quantum Materials Database"}, "values": {"sites": {"Hf": {"Vzz_1e21_V_per_m2": 15.9, "asymmetry": 0.37, "isotope": "177Hf", "quadrupole_coupling_size_MHz": 1295, "highest_NQR_line_MHz": 274}, "Mo": {"Vzz_1e21_V_per_m2": -4.3, "asymmetry": 0.2, "isotope": "95Mo", "quadrupole_coupling_size_MHz": 2.29, "highest_NQR_line_MHz": 0.68}, "Al": {"Vzz_1e21_V_per_m2": 2.18, "asymmetry": 0.68, "Vzz_axis": "along b", "isotope": "27Al", "quadrupole_coupling_size_MHz": 7.74, "highest_NQR_line_MHz": 2.16}}}, "ground_state": {"method": "r²SCAN", "program": "dft", "energy_above_hull_meV_per_atom": 57, "magnetic_order": "none"}, "notes_on_the_results": {"notes": ["By Löwdin's projections, Al's p orbital along the axis of Vzz holds 0.74 electrons, and the two across it 0.89 each on average. These counts move charge from anions to cations, so they compare only between sites with like neighbours, and to about 0.03 electron. In our tests an imbalance of under 0.2 electron followed the gradient poorly.", "At Hf and Mo, a coarser mesh of k-points may change the gradient by up to a quarter, or by 0.04 × 10²¹ V/m² where it is small.", "The remaining notes are on the crystal's structure and ground state.", "Another structure of this formula, one from the Materials Project in space group Amm2, lies 46 meV per atom below the crystal."]}, "run_times": {"this_property": ["r²SCAN single point with electric field gradients (12 atoms, 900 k-points): 29 s on 16 vCPUs (Intel Xeon).", "r²SCAN single point with electric field gradients (12 atoms, 400 k-points): 40 s on 4 vCPUs (Intel Xeon).", "r²SCAN single point (12 atoms, 400 k-points): 56 s on 4 vCPUs (Intel Xeon).", "Together these used 14 vCPU-minutes."]}}